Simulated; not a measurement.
{"material": "amorphous SiO₂/largely crystalline HfO₂ with an oxide layer of 75% Sn and 25% Mo", "family": "dipole layers between amorphous silica and largely crystalline hafnia", "design": {"dopant": "Sn", "codopant": "Mo", "share": 25}, "added_cations_1e14_per_cm2": {"Mo": 1.81, "Sn": 5.44}, "method": "Learned potentials made this structure. NEP89 quenched the two films, and PET-MAD relaxed them, and then, with every mass set to 25 u, melted the middle of the stack at 5000 K, held it at 3200 K for 4.5 ps, cooled it to 1400 K in 9 ps and then to 100 K, and relaxed it. r²SCAN at 500 eV (PAW, Γ point, dipole correction) then relaxed it for up to 12 steps, towards 0.12 eV/Å. Atoms tagged 0 stayed where the potentials put them, and those tagged 2 moved as one body. The undoped stacks' and crystalline oxides' values were calculated beforehand in the DFT code, with the same PAW files. A threshold shift is the vacuum step of a blank, which is the same stack with a layer of HfO₂, less this stack's.", "check_against_measurements": "This method missed its check: for six elements, differences between mean shifts were 0.32 V off, where 0.25 was allowed and predicting no change gives 0.44. That supports a large change's direction, and not its size. The other quantities are unchecked. No measured shift was compared for Mo. No measured shift was compared for Sn.", "limits": "There is no silicon channel, gate metal or fixed charge, and the layer was put at the interface by hand. The potentials have no explicit long-range electrostatics. PET-MAD's energies favour large dipoles more than r²SCAN's do, so it probably exaggerates differences between layers. The slab's free faces can set its gap. The melt's height is fixed by an assumed volume for each oxide, which the added thickness mostly repeats.", "note": "This is one small glass. Its step scatters from glass to glass by 0.6 to 1.2 V, depending on the layer, so only the mean of many is a prediction. A state's shares are as the DFT code divides it among the atoms, and another division would give other shares.", "zero_of_the_shifts": "The blank only adds HfO₂ to HfO₂, which should shift nothing, yet its vacuum step lies 0.26 ± 0.05 V from that of the stack with no layer, for an unknown cause. So the zero of these shifts is unsure by about that much, and those from the blank were mostly more negative than the measured ones. This layer's mean shift is negative from the blank and positive from the stack with no layer, so the calculation doesn't show which way it moves a threshold.", "threshold_shift_of_all_cells_V": {"mean": -0.128, "standard_error": 0.074, "cells": 120, "mean_from_the_stack_with_no_layer": 0.146}, "r2SCAN": {"vacuum_step_hafnia_less_silica_eV": -0.231, "slab_gap_eV": 1.689, "highest_filled_state_shares": {"O": 0.94, "Si": 0.0, "Hf": 0.06, "Sn": 0.0, "Mo": 0.0}, "lowest_empty_state_shares": {"O": 0.42, "Si": 0.01, "Hf": 0.02, "Sn": 0.11, "Mo": 0.44}, "threshold_shift_V": -1.23, "largest_force_left_eV_per_angstrom": 0.049, "dopants": {"Mo": {"effective_coordination_number": 4.37, "oxygen_bond_angstrom": 1.818, "share_of_its_oxygens_on_Si": 0.11, "share_of_its_oxygens_on_Hf": 0.56}, "Sn": {"effective_coordination_number": 4.77, "oxygen_bond_angstrom": 2.022, "share_of_its_oxygens_on_Si": 0.23, "share_of_its_oxygens_on_Hf": 0.58}}, "Si_O_Si_bridges": 45, "oxygens_on_one_Si": 6, "O_O_bonds": 0}, "structure_from_the_learned_potentials": {"cell_angstrom": [10.5, 10.5, 30.0], "elements": "O Si O O O O O O O O O O O Si Si Si O O Si Si O O O O Si Si O Si Si O Si O Si O O O O Si O Si Si O O O Si O O O O O Si O O O O O O O Si O Si O Si O O Si Si Si Si O O O Hf O O Hf Hf O O O O O O O O O O O O Hf O O O Hf O Hf O O O O O O Hf O Hf O O Hf Hf Hf O O Hf O O O Hf Hf O O O O Hf O Hf Hf O Hf O Hf O Hf O O Hf Hf O O O Hf O O O Hf O O O O O O O Sn O O O O Sn O O Sn O Sn O O Sn Sn O O Mo Mo", "tags": "01100111000100001100110111110001100100111000001010010110000111100011001111121122222111212221111211212221112211212222112211212122112221122211121211111111111111111111111111", "positions_angstrom": [[9.02, 7.674, 6.318], [10.409, 6.133, 13.513], [3.13, 7.508, 10.932], [6.569, 7.898, 8.928], [5.704, 0.952, 7.97], [5.513, 9.762, 17.232], [6.777, 6.51, 13.25], [2.594, 1.68, 10.046], [7.184, 9.766, 6.38], [5.627, 4.313, 5.752], [6.888, 3.154, 7.637], [1.128, 2.915, 11.741], [9.786, 10.264, 6.278], [10.114, 6.482, 6.656], [3.222, 9.884, 6.598], [6.782, 3.162, 6.008], [9.631, 7.367, 12.82], [1.496, 6.423, 13.452], [4.653, 4.762, 7.018], [9.652, 3.538, 6.293], [5.729, 6.198, 10.721], [9.946, 9.739, 12.069], [3.261, 10.345, 8.15], [5.687, 2.823, 10.011], [5.651, 5.807, 12.314], [1.863, 6.842, 10.153], [2.156, 9.767, 10.414], [9.828, 8.238, 11.455], [9.175, 4.836, 8.915], [6.327, 1.685, 5.518], [5.993, 0.391, 6.446], [6.95, 10.171, 10.293], [3.196, 9.054, 11.441], [0.166, 2.249, 6.151], [3.303, 5.57, 6.593], [10.254, 4.796, 12.665], [5.41, 5.811, 7.984], [2.508, 6.942, 7.01], [4.667, 9.697, 11.507], [5.347, 2.839, 11.603], [7.656, 8.901, 9.573], [2.224, 7.022, 8.603], [3.272, 8.268, 6.518], [9.987, 6.098, 8.248], [8.67, 9.215, 6.809], [1.891, 0.118, 5.977], [8.446, 8.032, 10.675], [4.352, 3.371, 7.854], [5.987, 1.441, 12.111], [10.084, 5.055, 5.846], [0.534, 0.724, 6.68], [9.798, 4.247, 10.259], [1.067, 7.062, 6.299], [2.76, 8.693, 13.082], [5.88, 4.182, 12.336], [8.748, 9.251, 8.43], [8.274, 3.358, 5.437], [9.363, 3.619, 7.876], [5.638, 2.512, 8.443], [3.77, 2.866, 11.96], [6.159, 10.374, 11.714], [1.374, 5.086, 16.059], [0.501, 4.325, 11.311], [4.597, 10.316, 5.878], [0.81, 0.624, 8.31], [6.348, 6.304, 9.184], [2.448, 2.007, 11.645], [2.956, 7.077, 13.649], [2.168, 0.381, 9.2], [7.698, 5.417, 9.179], [6.98, 9.678, 12.899], [0.528, 7.66, 10.574], [1.116, 7.914, 19.294], [3.095, 0.821, 18.41], [0.272, 0.939, 20.619], [2.128, 0.859, 24.131], [2.319, 0.542, 20.436], [0.34, 8.822, 20.943], [3.877, 7.258, 24.562], [3.877, 10.064, 24.503], [7.376, 10.066, 24.511], [7.379, 2.008, 24.561], [3.878, 4.815, 24.508], [5.47, 3.676, 18.868], [7.604, 8.892, 20.796], [2.711, 9.199, 19.636], [9.118, 4.862, 22.555], [8.062, 9.259, 18.185], [9.127, 7.583, 22.747], [9.127, 0.861, 24.133], [5.626, 10.11, 22.549], [4.334, 5.357, 16.539], [0.079, 9.486, 18.465], [5.559, 5.231, 20.326], [6.074, 0.668, 19.447], [2.128, 6.109, 24.135], [0.043, 9.405, 14.881], [8.705, 1.195, 19.178], [9.117, 10.11, 22.549], [1.956, 2.641, 19.658], [7.376, 4.817, 24.516], [5.627, 4.861, 22.554], [5.629, 0.86, 24.134], [7.077, 3.395, 20.969], [5.534, 2.155, 20.5], [2.458, 4.738, 18.273], [3.878, 2.006, 24.561], [0.378, 3.446, 23.035], [10.26, 2.47, 19.383], [2.353, 4.704, 20.415], [2.125, 4.857, 22.552], [9.524, 4.444, 18.696], [3.88, 8.695, 23.032], [2.128, 2.331, 22.743], [5.628, 7.582, 22.749], [2.125, 10.106, 22.548], [9.578, 8.704, 16.856], [9.446, 5.483, 20.52], [0.376, 10.065, 24.5], [0.379, 7.258, 24.561], [7.485, 6.037, 20.642], [0.173, 3.795, 20.928], [0.378, 8.694, 23.031], [0.929, 6.176, 20.328], [7.378, 3.451, 23.038], [9.297, 9.981, 20.228], [7.379, 7.259, 24.563], [3.878, 3.446, 23.035], [9.402, 7.2, 19.39], [7.402, 7.581, 19.258], [0.38, 2.006, 24.56], [9.126, 6.112, 24.138], [5.63, 2.333, 22.749], [3.991, 2.729, 16.407], [9.925, 5.391, 16.927], [5.629, 6.11, 24.139], [9.128, 2.334, 22.747], [0.377, 4.816, 24.506], [0.557, 2.253, 17.496], [3.658, 9.571, 17.648], [4.086, 3.645, 20.96], [2.128, 7.58, 22.745], [8.383, 6.823, 17.012], [7.377, 8.7, 23.035], [9.448, 3.513, 15.906], [8.936, 1.28, 14.14], [2.372, 0.729, 12.661], [2.768, 9.932, 15.938], [6.887, 4.848, 15.81], [8.119, 8.545, 15.186], [3.958, 1.097, 21.175], [1.781, 10.301, 14.327], [9.551, 5.996, 14.889], [5.784, 6.604, 18.843], [6.976, 2.121, 16.687], [0.98, 1.604, 15.002], [5.711, 3.654, 16.87], [3.748, 6.079, 20.507], [2.898, 7.486, 17.892], [7.062, 0.496, 17.792], [3.06, 7.19, 15.249], [7.514, 6.564, 15.09], [9.125, 0.439, 16.615], [1.642, 5.317, 10.678], [8.779, 9.774, 13.719], [2.535, 2.638, 17.699], [0.453, 7.158, 17.261], [4.195, 6.272, 12.991], [2.766, 6.036, 16.777], [9.818, 1.814, 15.644]]}, "structure_after_r2SCAN": {"cell_angstrom": [10.5, 10.5, 30.0], "elements": "O Si O O O O O O O O O O O Si Si Si O O Si Si O O O O Si Si O Si Si O Si O Si O O O O Si O Si Si O O O Si O O O O O Si O O O O O O O Si O Si O Si O O Si Si Si Si O O O Hf O O Hf Hf O O O O O O O O O O O O Hf O O O Hf O Hf O O O O O O Hf O Hf O O Hf Hf Hf O O Hf O O O Hf Hf O O O O Hf O Hf Hf O Hf O Hf O Hf O O Hf Hf O O O Hf O O O Hf O O O O O O O Sn O O O O Sn O O Sn O Sn O O Sn Sn O O Mo Mo", "tags": "01100111000100001100110111110001100100111000001010010110000111100011001111121122222111212221111211212221112211212222112211212122112221122211121211111111111111111111111111", "positions_angstrom": [[9.02, 7.674, 6.318], [10.564, 6.194, 13.422], [3.189, 7.516, 10.894], [6.569, 7.898, 8.928], [5.704, 0.952, 7.97], [5.928, 9.897, 17.053], [6.924, 6.541, 13.249], [2.653, 1.691, 9.994], [7.184, 9.766, 6.38], [5.627, 4.313, 5.752], [6.888, 3.154, 7.637], [1.169, 2.904, 11.683], [9.786, 10.264, 6.278], [10.114, 6.482, 6.656], [3.222, 9.884, 6.598], [6.782, 3.162, 6.008], [9.75, 7.413, 12.755], [1.642, 6.468, 13.292], [4.653, 4.762, 7.018], [9.652, 3.538, 6.293], [5.784, 6.207, 10.725], [10.001, 9.782, 11.926], [3.261, 10.345, 8.15], [5.737, 2.854, 9.998], [5.79, 5.836, 12.325], [1.905, 6.843, 10.152], [2.195, 9.772, 10.403], [9.872, 8.265, 11.382], [9.175, 4.836, 8.915], [6.327, 1.685, 5.518], [5.993, 0.391, 6.446], [7.012, 10.198, 10.274], [3.288, 9.073, 11.38], [0.166, 2.249, 6.151], [3.303, 5.57, 6.593], [10.351, 4.825, 12.641], [5.41, 5.811, 7.984], [2.508, 6.942, 7.01], [4.77, 9.683, 11.448], [5.403, 2.891, 11.59], [7.664, 8.894, 9.573], [2.224, 7.022, 8.603], [3.272, 8.268, 6.518], [9.987, 6.098, 8.248], [8.67, 9.215, 6.809], [1.891, 0.118, 5.977], [8.469, 8.014, 10.653], [4.352, 3.371, 7.854], [5.985, 1.468, 12.09], [10.084, 5.055, 5.846], [0.534, 0.724, 6.68], [9.816, 4.26, 10.255], [1.067, 7.062, 6.299], [2.882, 8.745, 13.002], [5.988, 4.203, 12.335], [8.748, 9.251, 8.43], [8.274, 3.358, 5.437], [9.363, 3.619, 7.876], [5.638, 2.512, 8.443], [3.815, 2.976, 11.883], [6.233, 10.412, 11.7], [1.662, 5.185, 15.934], [0.548, 4.322, 11.276], [4.597, 10.316, 5.878], [0.81, 0.624, 8.31], [6.348, 6.304, 9.184], [2.53, 2.057, 11.587], [3.084, 7.132, 13.55], [2.168, 0.381, 9.2], [7.698, 5.417, 9.179], [7.113, 9.783, 12.881], [0.566, 7.667, 10.509], [1.548, 8.101, 19.149], [3.414, 0.964, 18.201], [0.657, 1.138, 20.442], [2.557, 1.095, 23.959], [2.709, 0.714, 20.294], [0.804, 9.066, 20.769], [4.306, 7.494, 24.391], [4.306, 10.301, 24.332], [7.805, 10.303, 24.339], [7.808, 2.244, 24.39], [4.306, 5.052, 24.337], [5.833, 3.858, 18.699], [8.002, 9.117, 20.644], [3.171, 9.369, 19.499], [9.546, 5.098, 22.383], [8.471, 9.455, 18.058], [9.555, 7.819, 22.576], [9.555, 1.097, 23.962], [6.055, 10.346, 22.378], [4.64, 5.539, 16.332], [0.524, 9.654, 18.254], [5.961, 5.433, 20.151], [6.375, 0.87, 19.236], [2.556, 6.346, 23.964], [0.306, 9.488, 14.763], [9.065, 1.378, 19.036], [9.545, 10.347, 22.377], [2.346, 2.808, 19.503], [7.804, 5.054, 24.345], [6.055, 5.098, 22.382], [6.057, 1.096, 23.963], [7.502, 3.6, 20.779], [5.941, 2.352, 20.357], [2.815, 4.898, 18.124], [4.306, 2.242, 24.389], [0.807, 3.682, 22.864], [10.615, 2.665, 19.251], [2.754, 4.886, 20.27], [2.554, 5.094, 22.381], [9.875, 4.64, 18.574], [4.308, 8.932, 22.86], [2.557, 2.567, 22.572], [6.056, 7.819, 22.578], [2.554, 10.342, 22.376], [9.956, 8.824, 16.75], [9.851, 5.713, 20.371], [0.804, 10.301, 24.329], [0.807, 7.494, 24.389], [7.886, 6.248, 20.476], [0.587, 4.008, 20.76], [0.807, 8.931, 22.859], [1.338, 6.374, 20.171], [7.806, 3.687, 22.866], [9.706, 10.156, 20.064], [7.808, 7.495, 24.392], [4.307, 3.683, 22.863], [9.815, 7.471, 19.279], [7.789, 7.777, 19.111], [0.808, 2.242, 24.388], [9.555, 6.348, 23.967], [6.059, 2.569, 22.577], [4.289, 2.9, 16.228], [10.267, 5.509, 16.792], [6.057, 6.347, 23.967], [9.556, 2.571, 22.575], [0.805, 5.052, 24.334], [0.877, 2.464, 17.351], [4.077, 9.714, 17.524], [4.501, 3.846, 20.786], [2.556, 7.816, 22.574], [8.722, 7.0, 16.948], [7.806, 8.936, 22.863], [9.752, 3.638, 15.743], [9.229, 1.385, 13.984], [2.529, 0.77, 12.577], [3.196, 10.018, 15.78], [7.253, 4.99, 15.779], [8.374, 8.689, 15.104], [4.352, 1.295, 20.988], [2.058, 10.367, 14.287], [9.764, 6.121, 14.823], [6.174, 6.802, 18.672], [7.265, 2.252, 16.496], [1.307, 1.695, 14.9], [6.014, 3.783, 16.719], [4.139, 6.27, 20.306], [3.262, 7.661, 17.718], [7.444, 0.668, 17.646], [3.178, 7.316, 15.126], [7.752, 6.732, 15.065], [9.454, 0.617, 16.478], [1.688, 5.308, 10.637], [8.956, 9.909, 13.626], [2.863, 2.782, 17.544], [0.814, 7.259, 17.136], [4.336, 6.314, 12.957], [3.063, 6.167, 16.664], [10.128, 1.954, 15.482]]}, "run_times": ["melt and quench of 2 cells with the learned potential PET-MAD, 64 runs (170 atoms): 3,435 to 5,877 s each on 4 vCPUs (AMD EPYC, Intel Xeon).", "r²SCAN relaxation, 128 runs (170 atoms): 149 to 1,060 s each on 16 vCPUs (AMD EPYC, Intel Xeon).", "HSE06 single point, 3 runs (170 atoms): 478 to 799 s each on 16 vCPUs (AMD EPYC, Intel Xeon)."]}